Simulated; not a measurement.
{"formula": "Mg31NiO32", "space_group": "Pm-3m", "property": "effective masses", "method": {"name": "r²SCAN+U without spin–orbit coupling or phonons, as the bare bands' conductivity masses, averaged over each edge's carriers at 300 K", "program": "The DFT code and BoltzTraP2 26.3.1"}, "notes": ["The distance to the next band is the least at one k-point, among the states within 0.1 eV of the edge.", "A density-of-states mass is that of one band with both spins which would hold as many carriers.", "The moments are held in their order, which a real crystal may have lost at 300 K. Another order, even of nearly the same energy, can halve or double a heavy mass.", "Values are capped at 50 mₑ. A heavier mass is only rough, and the interpolation's noise can make it far too light.", "The calculated cell is nearly 32 copies of a smaller one. That folds the bands, so the next band can be the same one, brought from another wavevector.", "These masses can depend strongly on the U, and with the same U two codes differed by a quarter in one of our tests. Real carriers in such a crystal may hop as small polarons, which are left out.", "The remaining notes are on the crystal's structure and ground state.", "In our tests on oxides of divalent Mn or Ni, the gap in r²SCAN with a U was mostly too narrow, by up to 1.8 eV.", "r²SCAN+U can choose the wrong magnetic order, or give one to a crystal that really has none."], "caution": "Some of these results are doubtful; see the notes after them.", "values": {"electron_mass_mₑ": "over 50", "electron_density_of_states_mass_mₑ": 18, "effective_density_of_conduction_states_at_300_K_per_cm3": 1.8e+21, "distance_to_the_next_conduction_band_of_its_spin_eV": 0.0, "distance_to_the_conduction_bottom_of_the_other_spin_eV": 0.84, "hole_mass_mₑ": 6.2, "hole_density_of_states_mass_mₑ": 6.1, "effective_density_of_valence_states_at_300_K_per_cm3": 3.8e+20, "distance_to_the_next_valence_band_of_its_spin_eV": 0.0, "distance_to_the_valence_top_of_the_other_spin_eV": 0.36}, "structure": {"cell": {"a": 8.407}, "sites": [["Mg", "1a", 0, 0, 0], ["Mg", "3c", 0, 0.5, 0.5], ["Mg", "3d", 0.5, 0, 0], ["Mg", "12i", 0, 0.2501, 0.2501], ["Mg", "12j", 0.5, 0.2505, 0.2505], ["Ni", "1b", 0.5, 0.5, 0.5], ["O", "6e", 0.25, 0, 0], ["O", "6f", 0.2488, 0.5, 0.5], ["O", "8g", 0.2502, 0.2502, 0.2502], ["O", "12h", 0.2502, 0.5, 0]], "relaxed_in": "r²SCAN+U (U = 2.4 eV on Ni)", "starting_structure": "a guess, made by putting other elements into another crystal's structure, and relaxing or resizing it with learned potentials"}, "ground_state": {"method": "r²SCAN+U", "program": "dft", "energy_above_hull_meV_per_atom": 1, "magnetic_order": "ferromagnetic", "kind_of_order_is_decided_in_this_method": false}, "notes_on_the_results": {"notes": ["Electrons: 67 mₑ in all directions. Their density-of-states mass, that of one band with both spins which would hold as many carriers as all their valleys do, is 17.5 mₑ. At the edge's own wavevector, the next band of its spin lies 0.05 eV higher. Among the states within 0.1 eV of the edge, that vertical distance falls to zero. The other spin's edge lies about 0.84 eV higher.", "The remaining notes are on the crystal's structure and ground state.", "The magnetic order is undecided, since the lowest states are too close to rank with confidence. The spins lie 8.4 Å or more apart and hardly couple, so they would be paramagnetic at all but the lowest temperatures."], "on_the_method": {"known_error": "We have no test on magnets or on bands as narrow as its electrons' and holes', whose masses depend strongly on the functional and the U, and whose real carriers often hop as small polarons."}}, "run_times": {"this_property": ["r²SCAN+U single point with band energies, 6 runs (64 atoms, 128 k-points, spin-polarised): from 49 s (bands at 10 k-points) to 3.7 min (bands at 160 k-points) on 16 vCPUs (AMD EPYC), summing to 17 min.", "BoltzTraP2, band interpolation and Boltzmann transport (64 atoms, 10 bands, 55 irreducible k-points): 3 s on 4 vCPUs (AMD EPYC).", "Together these used 4.5 vCPU-hours."]}}